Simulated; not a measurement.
{"formula": "C4H4N4O2Zn", "space_group": "P2_1/c", "property": "band gap", "method": {"name": "HSE06, without phonons or spin–orbit coupling, but for the values that name the coupling", "program": "dft"}, "notes": ["HSE06's band edges were sought on its k-mesh, at points where the ground state's bands lie at or near their edges, and where its own levels pointed to a narrower gap. So a place that symmetry doesn't fix is usually taken from those bands, and is only rough.", "Coordinates of k are in the reciprocal axes of the conventional cell."], "caution": "The crystal's structure or ground state is in some doubt; see the notes after the results.", "structure": {"cell": {"a": 6.6, "b": 10.367, "c": 8.742, "beta": 100.56}, "sites": [["Zn", "4e", 0.2321, 0.2462, 0.2786], ["C", "4e", 0.0238, 0.5153, 0.7754], ["C", "4e", 0.1745, 0.5742, 0.9024], ["C", "4e", 0.3583, 0.6276, 0.8385], ["C", "4e", 0.4756, 0.1804, 0.5371], ["O", "4e", 0.3114, 0.2259, 0.5716], ["O", "4e", 0.4945, 0.1747, 0.3959], ["N", "4e", 0.0287, 0.1048, 0.2223], ["N", "4e", 0.132, 0.0779, 0.812], ["N", "4e", 0.1283, 0.6145, 0.4015], ["N", "4e", 0.224, 0.506, 0.4217], ["H", "4e", 0.1022, 0.6527, 0.956], ["H", "4e", 0.2252, 0.5027, 0.9926], ["H", "4e", 0.3103, 0.7039, 0.7534], ["H", "4e", 0.428, 0.5527, 0.7762]], "relaxed_in": "r²SCAN+rVV10", "starting_structure": "a measured one from the Crystallography Open Database"}, "values": {"band_gap_eV": 6.61, "gap_type": "indirect", "valence_top_at": "zone-boundary point k = (0.5, 0, 0)", "conduction_bottom_at": "near k = (0.53, 0.06, −0.39)", "least_direct_gap_eV": 6.68, "least_direct_gap_at": "zone-boundary point k = (0.5, 0, 0)", "band_gap_with_spin_orbit_eV": 6.61}, "ground_state": {"method": "r²SCAN+rVV10", "program": "dft", "energy_above_hull_meV_per_atom": 202, "band_gap_eV": 5.26, "magnetic_order": "none"}, "notes_on_the_results": {"notes": ["At their nearest, the two edges' k-points lie 0.28 Å⁻¹ apart.", "Spin–orbit coupling doesn't change the gap in r²SCAN on this structure, and so is taken not to change HSE06's.", "The remaining notes are on the crystal's structure and ground state.", "Its volume ends 5% smaller than in the measured structure from which it began."], "on_the_method": {"known_error": "In our tests on 19 crystals other than halides to which it gave over 6 eV, HSE06 missed the measured gap, mostly an edge of absorption, by 0.65 eV on average, and was usually too narrow."}}, "run_times": {"this_property": ["HSE06 single point with band energies (60 atoms, 12 k-points, bands at 7 k-points): 42 s on 16 vCPUs (AMD EPYC).", "r²SCAN single point, 2 runs (60 atoms): 7 s (20 k-points) and 16 s (72 k-points) on 16 vCPUs (AMD EPYC).", "r²SCAN single point with band energies, 2 runs (60 atoms, 20 k-points): 11 s (bands at 15 k-points) and 33 s (bands at 76 k-points) on 16 vCPUs (AMD EPYC).", "r²SCAN+SOC single point with band energies (60 atoms, 20 k-points, with a search for the band edges over many further k-points): 38 s on 16 vCPUs (AMD EPYC).", "Together these used 39 vCPU-minutes.", "Of these, the runs added for a study of the band edges with spin–orbit coupling (methods run: r²SCAN, r²SCAN+SOC) used 28 vCPU-minutes.", "A calculation may also rest on runs that weren't added for it."]}}